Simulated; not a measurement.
{"formula": "SrAg2Te2", "space_group": "Pnma", "property": "refractive index and optical absorption", "method": {"name": "r²SCAN+rVV10 by independent particles, moved to HSE06's gap, without excitons, local fields, phonons or spin–orbit coupling", "program": "dft", "known_error": "In our tests on 54 crystals with direct gaps over 1.2 eV, it missed the refractive index measured below the gap by 3% on average, while Abbe numbers were about a quarter too high, and absorption near the edge was often only half the measured."}, "notes": ["If p, d or f levels of Te form a band edge, spin–orbit coupling mixes them, which can shrink the spread between polarisations.", "The onsets share the error of HSE06's gap. In our tests on 80 compounds of Cu or Ag, HSE06 missed the measured gap by 0.35 eV on average, and was usually too narrow.", "The remaining notes are on the crystal's structure and ground state.", "r²SCAN+rVV10 puts Cu's and Ag's filled d levels too high, so such a compound's gap is typically 0.6 to 1.1 eV too narrow, and can close.", "With spin–orbit coupling a gap in r²SCAN+rVV10 is usually too narrow, so it needn't be nearer the real one than the gap without."], "caution": "Some of these results are doubtful; see the notes after them.", "values": {"refractive_index_at_long_wavelengths": 2.99, "electronic_permittivity": 8.96, "refractive_index_at_589_nm": 3.53, "refractive_index_at_589_nm_by_polarisation": {"along a": 3.66, "along b": 2.97, "along c": 3.89}, "birefringence_at_long_wavelengths": 0.128, "birefringence_at_589_nm": 0.922, "abbe_number": null, "onset_of_direct_absorption_at_1_per_μm_eV": 1.49, "onset_above_band_gap_eV": 0.05, "onset_of_direct_absorption_at_10_per_μm_eV": 2.04, "direct_absorption_at_589_nm_per_μm": 13, "efficiency_of_an_ideal_solar_cell_0.5_μm_thick_by_direct_absorption_percent": 30.8}, "structure": {"cell": {"a": 10.874, "b": 4.522, "c": 11.517}, "sites": [["Ag", "4c", 0.0461, 0.25, 0.056], ["Ag", "4c", 0.0584, 0.25, 0.5623], ["Sr", "4c", 0.2566, 0.25, 0.2963], ["Te", "4c", 0.302, 0.25, 0.0088], ["Te", "4c", 0.485, 0.25, 0.6987]], "relaxed_in": "r²SCAN+rVV10", "starting_structure": "a guess, made by putting other elements into another crystal's structure, and relaxing or resizing it with learned potentials"}, "ground_state": {"method": "r²SCAN+rVV10", "program": "dft", "energy_above_hull_meV_per_atom": 44, "magnetic_order": "none"}, "notes_on_the_results": {"notes": ["Every transition is moved up by 0.35 eV, which makes the least direct gap 1.44 eV, as in HSE06. That is also its band gap.", "The transition across r²SCAN+rVV10's least direct gap, at Γ, is allowed: its Kane energy 2|p|²/m is 1.81 eV, as a mean over polarisations (0.00 along a, 5.4 along b and 0.00 along c).", "Some polarisation reaches 1 per μm at 1.45 eV, and at 1.73 eV all of them do, a spread of 0.28 eV. By axis, it is first reached at 1.71 eV along a, 1.45 eV along b and 1.73 eV along c.", "Up to 8 eV, the mean ε₂, smoothed by 0.1 eV, has peaks of 12 at 3.8 eV and 12 at 4.6 eV.", "Light of 589 nm lies above the direct gap, so the index there is the real part of a complex one, which we haven't tested and which can change fast with the wavelength. The mean index rises by 0.0182 from 656 to 486 nm, for an Abbe number of 138.1, which doesn't count, since the crystal absorbs at or near those wavelengths.", "Sunlight (AM1.5G) offers 31.2 mA/cm² above the band gap of 1.44 eV, of which a film 500 nm thick on a mirror, with no reflection at its front, absorbs 29.3. With only the radiative loss of a perfect absorber with that gap, a film's efficiency would be 30.8%.", "Spin–orbit coupling, which is left out, narrows the least direct gap by 0.16 eV, and may move the onsets by as much.", "The remaining notes are on the crystal's structure and ground state.", "Another structure of this formula, one from OQMD in space group P-3m1, lies 23 meV per atom below the crystal.", "The ground state's band edges weren't searched for again with spin–orbit coupling, so its gap with that may be too wide."]}, "run_times": {"this_property": ["HSE06 single point (20 atoms, 32 k-points): 49 s on 32 vCPUs (Intel Xeon).", "r²SCAN+rVV10 single point with independent-particle optics (20 atoms, 32 k-points, 281 bands, k·p interpolation between the k-points): 6.1 min on 4 vCPUs (Intel Xeon).", "r²SCAN+rVV10 single point with independent-particle optics (20 atoms, 32 k-points, 1 k-point for the optics, 51 empty bands): 2.1 min on 4 vCPUs (Intel Xeon).", "Together these used 59 vCPU-minutes."]}}